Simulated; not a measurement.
{"series": "The Al vacancy on Zr3Al (L12)", "what_changes": "the face", "about": "These values are gathered from the members' own records, and the series may have further members that aren't given here. A pair of members is compared in the methods that have both. The methods disagree on it if two put it in opposite orders, each by more than any stated margin, and it's otherwise too close to tell if one is within that margin. Signs are counted likewise. A percentage is null where the mean size is within the margin. Agreement between methods doesn't show that they're right.", "quantities": [{"quantity": "its migration barrier in the easiest direction, in eV", "methods_and_checks": ["Plane-wave DFT, on the structures of each member's meta-GGA, which began from a learned potential's search. PBEsol and RPBE are single points. A migration barrier is the highest saddle of the lowest route found on which the defect advances without end, over the lowest form that has the same atoms, which needn't lie on that route. The faces are bare and relaxed, and are ideal cuts unless a note says otherwise. A plane's energy here is the mean of an ideal cut's two sides, so a single face of another plane can be lower. This method missed its lab check. The main method differed from 11 measured barriers of a metal's own adatom, on faces of Al, Cu, Ir, Rh and W, by 22% on average (9 too high), and gave no value for 1 more. Our limit for passing is 20%. Vacancies, formation energies and compounds' faces are unchecked."], "members": [{"member": "(100)", "note": "Its cell has 80 sites. Its face's top atoms have shifted, to a form that DFT puts under the ideal cut. The search found other magnetic states, lower by up to 0.22 eV in r²SCAN. Their energies are used, but their structures weren't relaxed again. r²SCAN tends to overstate metals' magnetism.", "r²SCAN": 1.77, "PBEsol": 1.64, "RPBE": 1.68}, {"member": "(110)"}]}]}